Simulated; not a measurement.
{"series": "C on O's site in α-Ga2O3, at each charge, as a scatterer of heat", "what_changes": "the charge", "about": "These values are gathered from the members' own records, and the series may have further members that aren't given here. A pair of members is compared in the methods that have both. The methods disagree on it if two put it in opposite orders, each by more than any stated margin, and it's otherwise too close to tell if one is within that margin. Signs are counted likewise. A percentage is null where the mean size is within the margin. Agreement between methods doesn't show that they're right.", "quantities": [{"quantity": "the thermal resistivity that 1e20 defects per cm³ add at 300 K, in m K/kW", "methods_and_checks": ["Each value is from VASP's force constants in that method, our T-matrix for one defect, and phono3py's Boltzmann equation, with our own sum over the three lowest branches. HSE06 and PBEsol take part of their force constants from r²SCAN, so the three aren't independent. Scattering by free carriers is left out, and for dopants that give them the measured added resistivity is typically four times r²SCAN's. For other impurities r²SCAN's is typically off by a factor of 1.6, either way. Both missed our pass mark of 1.5. Defects nearly always lower the conductivity, so the tally of signs says little here."], "members": [{"member": "a charge of +4", "note": "In r²SCAN the guest has moved 1.5 Å off the site of the O that it replaces, so it isn't a plain substitution, and is more like an interstitial beside a vacancy.", "r²SCAN": 41.0, "HSE06": 44.7, "PBEsol": 47.6}, {"member": "a charge of −1", "r²SCAN": 3.56, "HSE06": 3.74, "PBEsol": 3.86}], "agreement": {"all methods": {"on_each_member's_sign": {"agree": 2, "disagree": 0}, "on_each_pair's_order": {"agree": 1, "disagree": 0}}, "HSE06 against r²SCAN": {"on_each_member's_sign": {"agree": 2, "disagree": 0}, "on_each_pair's_order": {"agree": 1, "disagree": 0}, "mean_difference": 1.94, "mean_absolute_difference_as_percent_of_the_mean_size": 8.7, "mean_absolute_difference_in_changes_between_members_as_percent_of_their_mean_size": 9.4}, "PBEsol against r²SCAN": {"on_each_member's_sign": {"agree": 2, "disagree": 0}, "on_each_pair's_order": {"agree": 1, "disagree": 0}, "mean_difference": 3.45, "mean_absolute_difference_as_percent_of_the_mean_size": 15.5, "mean_absolute_difference_in_changes_between_members_as_percent_of_their_mean_size": 16.8}}}, {"quantity": "the fall in the conductivity, as a mean over directions, at 300 K with 1e20 defects per cm³, in per cent", "methods_and_checks": ["Each value is from VASP's force constants in that method, our T-matrix for one defect, and phono3py's Boltzmann equation, with our own sum over the three lowest branches. HSE06 and PBEsol take part of their force constants from r²SCAN, so the three aren't independent. Scattering by free carriers is left out, and for dopants that give them the measured added resistivity is typically four times r²SCAN's. For other impurities r²SCAN's is typically off by a factor of 1.6, either way. Both missed our pass mark of 1.5. Defects nearly always lower the conductivity, so the tally of signs says little here."], "members": [{"member": "a charge of +4", "note": "In r²SCAN the guest has moved 1.5 Å off the site of the O that it replaces, so it isn't a plain substitution, and is more like an interstitial beside a vacancy.", "r²SCAN": 39.9, "HSE06": 39.5, "PBEsol": 41.8}, {"member": "a charge of −1", "r²SCAN": 5.5, "HSE06": 5.2, "PBEsol": 5.5}], "agreement": {"margin": 1.0, "all methods": {"on_each_member's_sign": {"agree": 2, "disagree": 0}, "on_each_pair's_order": {"agree": 1, "disagree": 0}}, "HSE06 against r²SCAN": {"on_each_member's_sign": {"agree": 2, "disagree": 0}, "on_each_pair's_order": {"agree": 1, "disagree": 0}, "mean_difference": -0.35, "mean_absolute_difference_as_percent_of_the_mean_size": 1.5, "mean_absolute_difference_in_changes_between_members_as_percent_of_their_mean_size": 0.3}, "PBEsol against r²SCAN": {"on_each_member's_sign": {"agree": 2, "disagree": 0}, "on_each_pair's_order": {"agree": 1, "disagree": 0}, "mean_difference": 0.95, "mean_absolute_difference_as_percent_of_the_mean_size": 4.2, "mean_absolute_difference_in_changes_between_members_as_percent_of_their_mean_size": 5.5}}}, {"quantity": "the guest's mean stiffness against being moved alone, as a change in per cent from that of the atom that it replaces", "methods_and_checks": ["Each value is from VASP's force constants in that method, our T-matrix for one defect, and phono3py's Boltzmann equation, with our own sum over the three lowest branches. HSE06 and PBEsol take part of their force constants from r²SCAN, so the three aren't independent. Scattering by free carriers is left out, and for dopants that give them the measured added resistivity is typically four times r²SCAN's. For other impurities r²SCAN's is typically off by a factor of 1.6, either way. Both missed our pass mark of 1.5."], "members": [{"member": "a charge of +4", "note": "In r²SCAN the guest has moved 1.5 Å off the site of the O that it replaces, so it isn't a plain substitution, and is more like an interstitial beside a vacancy.", "r²SCAN": 89.0, "HSE06": 106.0, "PBEsol": 105.0}, {"member": "a charge of −1", "r²SCAN": 26.0, "HSE06": 27.0, "PBEsol": 28.0}], "agreement": {"margin": 2.0, "all methods": {"on_each_member's_sign": {"agree": 2, "disagree": 0}, "on_each_pair's_order": {"agree": 1, "disagree": 0}}, "HSE06 against r²SCAN": {"on_each_member's_sign": {"agree": 2, "disagree": 0}, "on_each_pair's_order": {"agree": 1, "disagree": 0}, "mean_difference": 9.0, "mean_absolute_difference_as_percent_of_the_mean_size": 15.7, "mean_absolute_difference_in_changes_between_members_as_percent_of_their_mean_size": 25.4}, "PBEsol against r²SCAN": {"on_each_member's_sign": {"agree": 2, "disagree": 0}, "on_each_pair's_order": {"agree": 1, "disagree": 0}, "mean_difference": 9.0, "mean_absolute_difference_as_percent_of_the_mean_size": 15.7, "mean_absolute_difference_in_changes_between_members_as_percent_of_their_mean_size": 22.2}}}]}